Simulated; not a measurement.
{"formula": "La2AlRhO6", "space_group": "Fm-3m", "property": "electric field gradients and quadrupole couplings", "method": {"name": "r²SCAN", "program": "dft", "known_error": "In our tests on 74 crystals, 83 quadrupole couplings of various elements lay typically 10% from the measured ones, and within 25% four times in five, though small ones can be far off."}, "notes": ["The gradients are for atoms at rest. Vzz is the tensor's principal value of largest size. A coupling is the size of eQVzz/h, for the isotope's tabulated quadrupole moment Q (Stone, IAEA, INDC(NDS)-0833, 2021).", "The remaining notes are on the crystal's structure and ground state.", "In our tests on compounds of Rh, Ir, Pd, Pt or Au with oxygen or a halogen, the gap in r²SCAN was typically 30 to 50% narrower than HSE06's, which may itself be too wide."], "values": {"sites": {"La": {"Vzz_1e21_V_per_m2": 0.0}, "Al": {"Vzz_1e21_V_per_m2": 0.0}, "Rh": {"Vzz_1e21_V_per_m2": 0.0}, "O": {"Vzz_1e21_V_per_m2": 6.95, "asymmetry": 0.0, "Vzz_axis": "along ⟨100⟩ (along its bonds to Al and Rh)", "isotope": "17O", "quadrupole_coupling_size_MHz": 4.3, "highest_NQR_line_MHz": 1.29}}}, "structure": {"cell": {"a": 7.728}, "sites": [["La", "8c", 0.25, 0.25, 0.25], ["Al", "4a", 0, 0, 0], ["Rh", "4b", 0.5, 0.5, 0.5], ["O", "24e", 0.2415, 0, 0]], "relaxed_in": "r²SCAN", "starting_structure": "a calculated one from the Alexandria database"}, "ground_state": {"method": "r²SCAN", "program": "dft", "energy_above_hull_meV_per_atom": 66, "magnetic_order": "none"}, "notes_on_the_results": {"notes": ["Among the atoms of O, Vzz lies along 3 different directions.", "By Löwdin's projections, O's p orbital along the axis of Vzz holds 1.57 electrons, and the two across it 1.73 each on average. These counts move charge from anions to cations, so they compare only between sites with like neighbours, and to about 0.03 electron. In our tests an imbalance of under 0.2 electron followed the gradient poorly."]}, "run_times": {"this_property": ["r²SCAN single point with electric field gradients (10 atoms, 7×7×7 k-mesh): 7 s on 4 vCPUs (AMD EPYC).", "r²SCAN single point (10 atoms, 7×7×7 k-mesh): 5 s on 4 vCPUs (AMD EPYC).", "Together these used 48 vCPU-seconds."]}}